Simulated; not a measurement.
{"subject": "Segregation of Ti in place of Si to the coincidence interface of C54 TiSi2(001) with Ti-terminated TiN(111)", "series": ["Guests in place of Si at the coincidence interface of C54 TiSi2(001) with Ti-terminated TiN(111), in which the guest changes", "Ti in place of Si at the interfaces of TiSi2 (C54), in which the other material or the faces that meet changes"], "method": "Plane-wave PAW r²SCAN, at a cutoff of 510 eV, with no spin–orbit coupling, zero-point energy or entropy. The periodic cell has 259 sites and one guest for every 1.38 nm² of the interface, 12.6 Å from its images. Its size is fixed, and its second interface, whose atoms are held, is 13.0 Å away across the TiSi2. The learned potential PET-MAD proposed forms at the interface from 113 starts. r²SCAN relaxed 14 of those forms, mostly the likeliest to be lowest. The perfect crystal, in a cell of 96 sites, was searched likewise. A guest beside a vacancy wasn't tried, and a large one may lie lower there. Nor was it tried on the sites of the TiN or inside that, where it may lie lower. Relaxations ran to 0.015 eV/Å, looser than the program's default, on 4 k-points with a Gaussian smearing of 0.25 eV. Each energy is a single point on 19 k-points, at a smearing of 0.15 eV, with a search for lower electronic states, extrapolated to no smearing. In those the program solves a few k-points and interpolates to the rest, which isn't its default, and the search's trials take a coarser mesh. The other cells' meshes are about as dense. The other methods are such single points on r²SCAN's lowest structures, scaled to their own volume of TiSi2: PBEsol (480 eV, lengths × 0.996) and RPBE (480 eV, lengths × 1.0114). Neighbours are an element's atoms up to 1.25 times as far as its nearest. A Bader charge is left out where the program warned that the basins are ill-defined. A segregation energy is a form's energy less that of the guest's lowest form in the perfect crystal, so a negative one means that the interface binds it. Whether the guest would dissolve or precipitate isn't tested.", "known_errors": "In our tests on 6 cases at interfaces, twice the area moved the lowest segregation energy by 0.04 eV on average (8% of the mean size, and at most 0.11 eV), and the change in the work of separation by 0.07 eV on average (8% of the mean size, and at most 0.18 eV). Harder searches on other potentials found a form over 0.05 eV lower, in the bulk or at the interface, in none of 20 random cases, and on the faces in 4 of 20. None of those tests had a compound wire or SiO2. ", "lab_check": "Too few measurements could be compared to pass or fail our segregation energies at interfaces. Against the only one, a loosely measured enthalpy at Al's interface with Al₂O₃, r²SCAN bound the guest too weakly, by 57% of the measured size.", "clean_interface": {"method": "r²SCAN", "surface_cells_of_wire_and_partner": [7, 19], "angle_between_their_shortest_lattice_vectors_deg": 4.2, "wire_strain_percent": 0, "partner_principal_strains_percent": [-3.1, -3.6], "wire_thickness_A": 13.0, "partner_thickness_A": 9.7, "wire_atoms_in_a_full_layer": 21, "wire_atoms_added_at_the_interface": 0, "wires_outer_layers": [{"atoms": 21, "spacing_from_the_partners_first_layer_A": 2.31}], "pairs_across_the_interface": {"Si-N": {"shortest_A": 3.43}, "Si-Ti": {"shortest_A": 2.47, "within_3.25_A": {"pairs_per_nm2": 26.2, "mean_A": 2.76}}, "Ti-N": {"shortest_A": 3.65}, "Ti-Ti": {"shortest_A": 2.58, "within_3.84_A": {"pairs_per_nm2": 21.8, "mean_A": 3.21}}}, "work_of_separation_J_m2": 3.96, "work_of_parting_one_layer_within_the_wire_J_m2": 2.94, "doubts": ["Some of these results are doubtful; see the notes after them."], "found_by": "learned potentials' searches over translations and the number of the wire's formula units, with the lowest forms relaxed in r²SCAN. The orientation and termination were chosen, and the interface was kept sharp.", "notes_on_the_results": {"doubts": ["It has an electronic state 0.27 eV a cell below the one in which it was relaxed."]}}, "doubts": ["Some of these results are doubtful; see the notes after them."], "in_the_perfect_crystal": [{"form": "in place of Si", "r²SCAN": {"site_without_the_guest": {"neighbours": "5 Si at a mean 2.66 Å and 5 Ti at a mean 2.67 Å", "Voronoi_volume_A3": 13.9}, "guest_to_neighbours_A": {"Si": [2.6, 2.61, 2.71, 2.71, 2.74, 3.05, 3.05, 3.19, 3.19], "Ti": [2.62, 2.62, 2.77, 2.82, 2.83]}, "guest_Voronoi_volume_A3": 14.4, "largest_move_of_the_host_A": 0.1, "guest_Bader_charge_e": 1.01, "guest_Hirshfeld_moment_muB": 0.0}, "PBEsol": {"guest_Hirshfeld_moment_muB": 0.0}, "RPBE": {"guest_Hirshfeld_moment_muB": 0.0}}], "at_the_interface": [{"form": "in place of Si, 1.4 Å from the plane", "such_places_per_nm2": 0.73, "note": "The boundary slid or rebuilt around the guest, so this energy belongs to the cell's coverage and not to a lone atom.", "r²SCAN": {"site_without_the_guest": {"neighbours": "4 Si at a mean 2.64 Å and 5 Ti at a mean 2.62 Å", "Voronoi_volume_A3": 14.0}, "guest_off_that_site_A": 4.49, "guest_to_neighbours_A": {"Si": [2.39, 2.61, 2.63, 2.65, 2.69], "Ti": [2.88, 2.89, 3.0, 3.07, 3.35, 3.5, 3.54]}, "guest_Voronoi_volume_A3": 15.6, "largest_move_of_the_host_A": 1.81, "guest_Bader_charge_e": 1.07, "guest_Hirshfeld_moment_muB": 0.0, "segregation_energy_eV": -1.29}}, {"form": "in place of Si, 1.1 Å from the plane", "such_places_per_nm2": 0.73, "r²SCAN": {"site_without_the_guest": {"neighbours": "7 Ti at a mean 2.78 Å and 5 Si at a mean 2.77 Å", "Voronoi_volume_A3": 14.8}, "guest_to_neighbours_A": {"Si": [2.57, 2.58, 2.68, 2.69, 2.84], "Ti": [2.69, 2.74, 2.78, 2.85, 3.01, 3.04, 3.08]}, "guest_Voronoi_volume_A3": 15.1, "largest_move_of_the_host_A": 0.18, "guest_Bader_charge_e": 0.89, "guest_Hirshfeld_moment_muB": 0.0, "segregation_energy_eV": -0.76}, "PBEsol": {"guest_Hirshfeld_moment_muB": 0.0}, "RPBE": {"guest_Hirshfeld_moment_muB": 0.01}}, {"form": "in place of Si, 1.1 Å from the plane", "such_places_per_nm2": 0.73, "r²SCAN": {"site_without_the_guest": {"neighbours": "7 Ti at a mean 2.79 Å, 5 Si at a mean 2.76 Å and 3 N at a mean 3.94 Å", "Voronoi_volume_A3": 14.7}, "guest_to_neighbours_A": {"Si": [2.55, 2.58, 2.66, 2.66, 2.87], "Ti": [2.68, 2.73, 2.78, 2.88, 2.98, 3.01, 3.15]}, "guest_Voronoi_volume_A3": 15.0, "largest_move_of_the_host_A": 0.18, "guest_Bader_charge_e": 0.87, "guest_Hirshfeld_moment_muB": 0.0, "segregation_energy_eV": -0.7}}, {"form": "in place of Si, 1.0 Å from the plane", "such_places_per_nm2": 0.73, "r²SCAN": {"site_without_the_guest": {"neighbours": "7 Ti at a mean 2.76 Å and 4 Si at a mean 2.81 Å", "Voronoi_volume_A3": 15.2}, "guest_to_neighbours_A": {"Si": [2.53, 2.75, 2.76, 2.77, 3.02], "Ti": [2.64, 2.64, 2.71, 2.96, 2.97, 3.19, 3.22]}, "guest_Voronoi_volume_A3": 15.7, "largest_move_of_the_host_A": 0.3, "guest_Hirshfeld_moment_muB": 0.4, "segregation_energy_eV": -0.67}}, {"form": "in place of Si, 1.0 Å from the plane", "such_places_per_nm2": 0.73, "r²SCAN": {"site_without_the_guest": {"neighbours": "7 Ti at a mean 2.77 Å and 4 Si at a mean 2.69 Å", "Voronoi_volume_A3": 14.7}, "guest_off_that_site_A": 0.33, "guest_to_neighbours_A": {"Si": [2.54, 2.6, 2.62, 2.63, 2.96], "Ti": [2.62, 2.66, 2.82, 2.85, 2.9, 2.98]}, "guest_Voronoi_volume_A3": 14.9, "largest_move_of_the_host_A": 0.26, "guest_Hirshfeld_moment_muB": 0.01, "segregation_energy_eV": -0.63}}, {"form": "in place of Si, 1.0 Å from the plane (the roomiest site)", "such_places_per_nm2": 0.73, "r²SCAN": {"site_without_the_guest": {"neighbours": "7 Ti at a mean 2.76 Å, 4 Si at a mean 2.81 Å and 3 N at a mean 3.95 Å", "Voronoi_volume_A3": 15.2}, "guest_to_neighbours_A": {"Si": [2.54, 2.75, 2.76, 2.77, 3.03, 3.17], "Ti": [2.63, 2.65, 2.7, 2.93, 2.98, 3.16, 3.21]}, "guest_Voronoi_volume_A3": 15.7, "largest_move_of_the_host_A": 0.33, "guest_Bader_charge_e": 0.83, "guest_Hirshfeld_moment_muB": 0.37, "segregation_energy_eV": -0.62}}, {"form": "in place of Si, 1.0 Å from the plane", "such_places_per_nm2": 0.73, "r²SCAN": {"site_without_the_guest": {"neighbours": "6 Ti at a mean 2.69 Å, 4 Si at a mean 2.69 Å and 3 N at a mean 3.90 Å", "Voronoi_volume_A3": 14.6}, "guest_off_that_site_A": 0.32, "guest_to_neighbours_A": {"Si": [2.55, 2.58, 2.6, 2.62, 2.93], "Ti": [2.6, 2.64, 2.86, 2.86, 2.89, 3.01]}, "guest_Voronoi_volume_A3": 14.8, "largest_move_of_the_host_A": 0.34, "guest_Bader_charge_e": 0.85, "guest_Hirshfeld_moment_muB": 0.01, "segregation_energy_eV": -0.57}}, {"form": "in place of Si, 1.3 Å from the plane", "such_places_per_nm2": 0.73, "r²SCAN": {"site_without_the_guest": {"neighbours": "4 Si at a mean 2.64 Å and 5 Ti at a mean 2.62 Å", "Voronoi_volume_A3": 14.0}, "guest_off_that_site_A": 1.07, "guest_to_neighbours_A": {"Si": [2.47, 2.47, 2.54, 2.56, 2.78], "Ti": [2.63, 2.68, 2.7, 2.85, 3.08]}, "guest_Voronoi_volume_A3": 14.3, "largest_move_of_the_host_A": 0.82, "guest_Hirshfeld_moment_muB": 0.01, "segregation_energy_eV": -0.54}}, {"form": "in place of Si, 2.9 Å from the plane (the tightest site)", "such_places_per_nm2": 0.73, "r²SCAN": {"site_without_the_guest": {"neighbours": "5 Si at a mean 2.61 Å and 5 Ti at a mean 2.67 Å", "Voronoi_volume_A3": 13.6}, "guest_off_that_site_A": 0.63, "guest_to_neighbours_A": {"Ti": [2.57, 2.66, 2.86, 2.96, 2.99], "Si": [2.65, 2.67, 2.67, 2.85, 2.88, 2.91, 2.98, 3.27]}, "guest_Voronoi_volume_A3": 15.3, "largest_move_of_the_host_A": 0.96, "guest_Hirshfeld_moment_muB": 0.03, "segregation_energy_eV": -0.36}}], "lowest_form": {"segregation_energy_eV": {"r²SCAN": -0.76, "PBEsol": -0.8, "RPBE": -0.74}, "agreement": "The methods agree on the sign. In r²SCAN, PBEsol and RPBE the interface binds the guest. They span 0.06 eV, or 8% of the largest."}, "cohesion": {"method": "The cell is parted between its two materials by 13 Å of vacuum, with a dipole correction, and relaxed. The change in the work of separation is the guest's energy on the faces less that in its lowest form at the interface (Rice and Wang's measure), so a positive one strengthens it and a negative one embrittles it. This is ideal brittle parting, with no plasticity, and it matters only as far as the guest gathers there. r²SCAN relaxed 11 of the potential's forms on the faces. The two materials stay joined at the cell's second interface.", "lab_check": "This sort missed its lab check, of the sign of a guest's effect on adhesion. With the guest in the lowest form that counted on either face, r²SCAN (in some cases r²SCAN+rVV10) had the right sign in 12 of 13 cases where it lowers a measured adhesion, and in 6 of 11 where it raises one (3 of 11 before we found values on oxides' faces unsound, and stopped counting them). With the guest kept on the wire's face those were 9 of 13 and 9 of 11. Most of the measurements are loose, and a bare face can be far more reactive than a real one.", "doubts": ["Some of these results are doubtful; see the notes after them."], "with_the_guest_on_the_face_of_the_wire": {"form": "in place of Si, in the outermost plane of the face of TiSi2", "r²SCAN": {"site_without_the_guest": {"neighbours": "3 Si at a mean 2.56 Å and 4 Ti at a mean 2.72 Å"}, "guest_off_that_site_A": 0.35, "guest_to_neighbours_A": {"Si": [2.57, 2.57, 2.62, 2.67, 2.91], "Ti": [2.65, 2.8, 2.82, 3.06]}, "largest_move_of_the_host_A": 0.43, "guest_Bader_charge_e": 1.03, "guest_Hirshfeld_moment_muB": 0.02, "change_in_work_function_eV": 0.05, "segregation_energy_eV": -1.62}, "PBEsol": {"guest_Hirshfeld_moment_muB": 0.0}, "RPBE": {"guest_Hirshfeld_moment_muB": 0.0}, "change_in_work_of_separation_eV_per_guest": {"r²SCAN": -0.86, "PBEsol": -0.76, "RPBE": -0.8}, "at_this_coverage": {"r²SCAN": {"J_m2": -0.1, "percent_of_the_clean_work": -2.5}}, "agreement": "The methods agree on the sign. In r²SCAN, PBEsol and RPBE it lowers the work of separation of the interface. They span 0.10 eV, or 12% of the largest."}, "with_the_guest_on_the_face_of_the_other_material": {"form": "2.1 Å beyond the outermost plane of the face of TiN, with one Si site left empty on the other face", "r²SCAN": {"site_without_the_guest": {"neighbours": "3 Si at a mean 2.54 Å and 4 Ti at a mean 2.74 Å"}, "guest_to_neighbours_A": {"Ti": [2.68, 2.68, 2.68], "N": [3.67, 3.68, 3.68]}, "largest_move_of_the_host_A": 0.34, "guest_Bader_charge_e": 0.01, "guest_Hirshfeld_moment_muB": 1.93, "change_in_work_function_eV": -0.58, "segregation_energy_eV": 0.1}, "PBEsol": {"guest_Hirshfeld_moment_muB": 1.55}, "RPBE": {"guest_Hirshfeld_moment_muB": 1.71}, "change_in_work_of_separation_eV_per_guest": {"r²SCAN": 0.86, "PBEsol": 1.4, "RPBE": 0.95}, "at_this_coverage": {"r²SCAN": {"J_m2": 0.1, "percent_of_the_clean_work": 2.5}}, "agreement": "The methods agree on the sign. In r²SCAN, PBEsol and RPBE it raises the work of this parting, which isn't the easiest. They span 0.54 eV, or 39% of the largest."}, "notes_on_the_results": {"doubts": ["In r²SCAN, PBEsol and RPBE, on the faces, the cell without the guest is magnetic, and the guest can change its moments.", "The clean TiSi2 parts more easily within itself, so this isn't where the joint would break, and its own atoms may also gain by staying on the other face."]}}, "structure": {"about": "The lowest form at the interface, relaxed in r²SCAN, in Å, from the guest outwards. The interface is normal to z.", "cell": [[11.873, 4.132, 0.0], [2.315, 12.397, 0.0], [-0.488, -0.307, 22.745]], "atoms": "Ti 0.00 0.00 0.00; Si 1.30 -0.41 -2.18; Si 0.38 -2.54 0.26; Si -2.23 1.48 -0.13; Ti -1.12 0.97 -2.24; Si 2.06 1.71 0.24; Ti -2.47 -1.18 0.03; Ti 0.26 1.40 2.39; Si -1.05 -1.71 -2.00; Ti 2.62 -1.13 -0.04; Ti -1.38 -1.02 2.47; Ti -0.05 3.04 -0.04; Ti 1.45 -1.25 2.41; Si 1.24 2.33 -2.09; N -1.29 0.67 3.54; Ti -2.72 1.56 2.29; N 1.61 0.43 3.57; Ti 1.29 -3.14 -2.16; N -0.03 -1.99 3.60; Ti 3.17 1.11 2.41; Si -3.57 -0.40 -2.09; Ti 3.64 0.96 -1.99; Ti -0.20 -3.67 2.43; Si -1.13 -0.47 -4.26; Si -2.00 -3.98 0.23; Si -1.18 3.71 -2.18; Ti 1.28 0.97 -4.28; Si 2.58 -3.83 -0.21; Si 3.73 -1.80 -2.17; Si -3.46 2.34 -2.13; N 0.33 3.04 3.59; Si -4.73 0.37 0.22; Ti 1.84 3.69 2.36; Ti -1.04 4.03 2.39; Si 1.33 -1.75 -4.28; Ti 0.09 -0.30 4.81; Si 4.90 0.17 0.19; N -2.90 -1.74 3.62; Ti -4.30 -0.86 2.39; Si -1.09 2.38 -4.29; N 2.85 -2.20 3.55; Ti -3.43 -3.17 -1.96; Si -2.37 4.54 0.23; Si -1.08 -4.58 -2.06; Ti 4.37 -1.42 2.37; Ti 0.23 -5.17 -0.01; Si 2.45 4.57 0.08; Ti -3.10 -3.38 2.43; Ti 2.75 -3.86 2.27; Ti -1.07 -3.15 -4.17; Si -4.75 -2.43 0.23; N -2.54 3.24 3.54; Ti -1.18 2.30 4.78; Ti 4.68 2.84 0.05; Ti 1.72 2.09 4.81; Ti -4.65 3.00 -0.01; Si 4.87 -2.62 0.20; Si 3.57 3.71 -2.04; Ti -2.79 -0.07 4.81; N -4.16 0.84 3.59; Ti -3.49 0.96 -4.24; N 3.21 2.80 3.60; Si 3.63 -0.42 -4.24; Si 0.04 5.65 0.03; Ti 1.25 5.09 -2.13; Ti 2.97 -0.52 4.79; Si -3.43 -1.79 -4.17; Ti -1.52 -2.69 4.84; Si 1.23 3.71 -4.24; Ti 1.35 -2.92 4.79; N 4.49 0.20 3.63; N -1.68 -4.34 3.62; N 1.24 -4.59 3.55; Si 3.69 2.34 -4.19; N 0.20 1.37 6.08; Ti -3.94 4.21 2.43; N -1.41 -1.01 6.10; Si 1.27 -4.57 -4.23; N 1.47 -1.25 6.07; Si -5.83 -1.78 -2.01; Ti 4.72 3.57 2.53; Ti 3.67 -3.16 -4.29; Ti 0.07 -1.12 -6.40; Si 0.03 1.62 -6.37; Ti -1.77 -5.94 2.35; Si -3.54 3.72 -4.25; Ti 0.44 4.71 4.80; Si -2.28 0.28 -6.35; N 1.92 5.41 3.56; Ti -4.04 2.53 4.78; Ti -1.13 5.13 -4.25; N -2.67 1.59 6.08; Ti -4.55 -5.11 0.04; Si 2.50 0.26 -6.42; N 3.08 1.15 6.08; Ti 4.59 1.88 4.83; N -5.78 -1.53 3.63; Ti -4.41 -2.47 4.84; Si -3.50 -4.54 -4.18; N -0.14 -3.64 6.09; Ti 4.23 -3.13 4.78; Si -3.38 -5.91 -2.07; Ti -5.89 -3.20 2.41; N -4.53 -4.15 3.64; Ti -0.27 -5.32 4.80; Si -2.34 -2.55 -6.31; Ti -2.43 4.91 4.82; Si 2.42 -2.50 -6.42; Si -1.04 -5.90 -4.23; N -1.05 3.98 6.08; Ti 3.32 4.49 4.83; N 1.82 3.76 6.09; Ti 3.42 6.10 2.39; Si 0.13 -3.83 -6.33; Ti 2.44 2.98 -6.35; Ti -2.32 3.04 -6.38; N -4.28 -0.80 6.11; Si 4.84 5.74 0.23; Ti 1.58 0.43 7.34; Ti 3.62 5.07 -4.21; Ti -1.29 0.66 7.38; N 4.34 -1.47 6.07; Ti -0.03 -1.96 7.36; N -3.02 -3.41 6.11; Ti -3.13 -5.09 4.84; N 2.73 -3.85 6.08; Si -5.87 -4.58 -2.04; Si 0.09 4.40 -6.35; Si 3.68 6.49 -2.11; Ti -5.85 -3.17 -4.19; Ti -4.66 -5.83 2.53; Ti -4.68 -1.13 -6.30; Ti 0.33 3.03 7.37; N 4.82 5.23 3.63; Si -4.72 1.65 -6.35; Ti 4.84 -1.12 -6.39; Si 4.78 1.60 -6.35; Ti 6.00 5.10 -2.04; Ti -2.90 -1.73 7.40; Si 5.96 3.68 -4.17; Ti 2.86 -2.19 7.34; N -3.23 -6.74 3.58; N -3.94 4.19 6.07; Ti -2.55 3.25 7.34; N 4.71 3.55 6.11; Ti 3.19 2.83 7.36; Ti -4.16 0.86 7.38; Si 0.08 0.29 -8.52; Ti -2.28 -5.25 -6.35; N 0.13 -0.32 8.57; Ti 4.48 0.22 7.34; Ti -1.64 -4.35 7.37; N -1.75 -6.03 6.10; Si -4.62 -3.87 -6.36; Ti 1.23 -4.58 7.38; Ti -2.29 -1.15 -8.42; Si 2.40 5.75 -6.33; Si 0.03 -2.51 -8.54; Si 4.91 -3.84 -6.40; Si -2.37 1.62 -8.46; Ti 6.21 4.28 4.85; Ti 0.05 3.01 -8.46; N 1.67 2.09 8.59; Ti 6.33 5.91 2.44; Si 2.37 1.63 -8.53; N -1.16 2.33 8.62; Ti 2.42 -1.12 -8.62; N 2.98 -0.51 8.54; N -5.90 -3.19 6.10; N -2.79 -0.07 8.64; Si 4.85 4.38 -6.32; N -1.52 -2.67 8.58; Ti -6.03 -4.87 4.84; N 1.35 -2.92 8.57; Si -5.78 -5.89 -4.24; N 3.43 6.15 6.10; Ti 1.94 5.44 7.40; Ti -5.78 -1.53 7.39; Ti -5.81 -7.30 -2.07; Ti -4.52 -4.13 7.39; N -4.64 -5.81 6.10; Si -2.25 -3.88 -8.51; Si -4.70 0.27 -8.41; Si 2.53 -3.90 -8.48; N -6.16 -6.53 3.61; Ti 4.93 6.88 4.80; N -4.05 2.51 8.54; Si 6.03 6.45 -4.23; N 0.44 4.70 8.59; Si 2.48 4.40 -8.43; Si 4.86 0.28 -8.55; Si -2.27 4.41 -8.54; N 4.61 1.88 8.56; Ti 0.22 1.28 9.82; Ti 0.08 -5.23 -8.43; Ti -1.36 -1.00 9.78; Ti 1.55 -1.28 9.75; N -4.39 -2.46 8.63; Si -4.74 -2.48 -8.44; N 4.23 -3.13 8.55; Si 6.03 7.83 -2.17; Si 4.80 -2.52 -8.56; N -0.26 -5.32 8.64; Ti 3.10 1.18 9.63; Ti -4.69 3.01 -8.53; Ti 4.80 3.01 -8.51; Ti 4.81 5.21 7.40; Si 0.03 5.74 -8.50; N 3.30 4.50 8.63; Ti -2.65 1.64 9.79; N -5.66 0.14 8.61; Si -4.69 -6.62 -6.40; Ti -0.18 -3.64 9.74; N -3.16 -5.08 8.60; Ti -3.27 -6.75 7.37; N 6.43 7.60 3.57; N 6.32 5.94 6.09; Ti 1.80 3.71 9.79; Ti -1.24 0.88 -10.56; Ti -1.07 4.06 9.82; Ti 4.81 7.15 -6.33; Ti -2.98 -3.41 9.78; Ti 4.35 -1.46 9.77; Ti -4.31 -0.80 9.89; Si 0.96 -0.37 -10.78; Ti 2.75 -3.80 9.80; Si -1.32 -1.88 -10.74; Si -3.56 -0.50 -10.38; Si 1.24 2.49 -10.65; Ti -4.63 -5.25 -8.60; Ti 1.37 -3.21 -10.57; Ti -3.95 4.18 9.64; Ti 3.55 0.81 -10.62; Si 4.80 5.74 -8.42; Si -1.21 3.52 -10.64; Ti 4.71 3.53 9.76; N -6.05 -4.85 8.54; Si 3.65 -1.88 -10.81; Ti -6.14 -6.53 7.34; Ti -3.61 -3.22 -10.54; Si -3.56 2.34 -10.79; Ti -1.83 -6.04 9.79; Si -0.98 -4.47 -10.76; Ti 1.38 5.13 -10.54; Ti -5.92 -3.24 9.81; Si 3.66 3.57 -10.79; N 4.93 6.90 8.59; Ti 3.48 6.16 9.90; Ti -4.73 -5.77 9.76; N -4.76 -7.46 8.58; Ti 6.43 7.59 7.33; Si 6.00 2.44 -10.78; Si 3.66 6.52 -10.40; Si -3.18 -6.10 -10.80; Ti 6.31 5.97 9.74; Si -5.91 -4.52 -10.77; Ti 5.97 5.07 -10.55; Ti -5.80 -7.21 -10.62; Si 6.02 7.71 -10.78"}, "notes_on_the_results": {"doubts": ["A form at the interface that relaxed about 0.7 eV lower isn't counted, since in it the host slid or rebuilt.", "In r²SCAN, at the interface, the final single point has forces of up to 0.42 eV/Å, so the form may lie somewhat lower.", "In r²SCAN, PBEsol and RPBE, at the interface, the cell without the guest is magnetic, which may be an artefact."]}, "run_times": ["relaxations with the learned potential PET-MAD, which propose the guest's sites, 3 runs (96 to 259 atoms): 57 to 3,671 s each on 16 vCPUs (AMD EPYC).", "r²SCAN relaxation, 2 runs (96 atoms): 71 to 132 s each on 8 vCPUs (AMD EPYC).", "r²SCAN single point, with a search for lower electronic states, in the DFT code, 2 runs (96 atoms): 318 to 568 s each on 8 vCPUs (AMD EPYC, Intel Xeon).", "PBEsol stresses of the perfect crystal, for its lattice, in the DFT code (6 atoms): 76 s on 16 vCPUs (AMD EPYC).", "PBEsol single point, with a search for lower electronic states, in the DFT code, 2 runs (96 atoms): 182 to 204 s each on 8 vCPUs (AMD EPYC).", "RPBE stresses of the perfect crystal, for its lattice, in the DFT code (6 atoms): 59 s on 16 vCPUs (AMD EPYC).", "RPBE single point, with a search for lower electronic states, in the DFT code, 2 runs (96 atoms): 148 to 253 s each on 8 vCPUs (AMD EPYC).", "r²SCAN relaxation, 28 runs (259 atoms): 15 to 119 s each on one H200.", "r²SCAN relaxation, 9 runs (259 atoms): 585 to 1,269 s each on 16 vCPUs (AMD EPYC).", "r²SCAN single point, with a search for lower electronic states, in the DFT code, 15 runs (259 atoms): 97 to 242 s each on one H200.", "PBEsol single point, with a search for lower electronic states, in the DFT code, 6 runs (259 atoms): 116 to 216 s each on one H200.", "RPBE single point, with a search for lower electronic states, in the DFT code, 6 runs (259 atoms): 60 to 180 s each on one H200."]}